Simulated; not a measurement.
{"formula": "Sr2TmSbO6", "space_group": "P2_1/c", "property": "band gap", "method": {"name": "HSE06, without phonons or spin–orbit coupling, but for the values that name the coupling", "program": "our DFT code"}, "notes": ["Real 4f levels can lie within the gap, and absorb light below it.", "Coordinates of k are in the reciprocal axes of the conventional cell.", "The remaining notes are on the crystal's structure and ground state.", "Tm is calculated as trivalent, with its 4f electrons held in the core, so their moment and levels are left out. Its PAW file is pslibrary's, regenerated with an added f projector that was set by agreement with VASP.", "The ground state's values with spin–orbit coupling are our DFT code's without it, plus the changes that VASP finds in r²SCAN, since our DFT code can't add it with our PAW files that hold 4f electrons in the core."], "caution": "Some of these results are doubtful; see the notes after them.", "values": {"band_gap_eV": 5.69, "gap_type": "indirect", "valence_top_at": "zone-boundary point k = (0.5, 0.5, −0.5)", "conduction_bottom_at": "Γ", "least_direct_gap_eV": 5.76, "least_direct_gap_at": "Γ", "band_gap_with_spin_orbit_eV": 5.69, "least_direct_gap_with_spin_orbit_eV": 5.76}, "structure": {"cell": {"a": 5.784, "b": 5.813, "c": 10.011, "beta": 125.12}, "sites": [["Sr", "4e", 0.2569, 0.0285, 0.7505], ["Tm", "2a", 0, 0, 0], ["Sb", "2d", 0.5, 0, 0.5], ["O", "4e", 0.1926, 0.016, 0.2626], ["O", "4e", 0.2664, 0.7059, 0.0363], ["O", "4e", 0.3343, 0.2286, 0.0377]], "relaxed_in": "r²SCAN", "starting_structure": "a calculated one from the Open Quantum Materials Database"}, "ground_state": {"method": "r²SCAN", "program": "our DFT code", "energy_above_hull_meV_per_atom": 0, "band_gap_eV": 4.7, "band_gap_with_spin_orbit_eV": 4.7, "magnetic_order_without_4f_moments": "none"}, "notes_on_the_results": {"notes": ["Spin–orbit coupling doesn't change the gap in VASP's r²SCAN on this structure, and so is taken not to change HSE06's. That is only an estimate. The least direct gap with it is estimated in the same way. The coupling can't be added in our DFT code, since our PAW files with 4f electrons in the core are only scalar-relativistic.", "The remaining notes are on the crystal's structure and ground state.", "Learned potentials relaxed some other structures of this formula and put them higher, and DFT didn't calculate them, so one may still be lower."], "on_the_method": {"known_error": "In our tests on crystals other than halides to which it gave 4 to 6 eV, HSE06 missed 14 measured band gaps by 0.4 eV on average, nearly always too narrow, and 28 edges of absorption by as much, either way."}}, "run_times": {"this_property": ["Our DFT code, HSE06 single point with band energies (20 atoms, 24 k-points, bands at 5 k-points): 77 s on 16 vCPUs (AMD EPYC)."]}}